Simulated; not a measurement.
{"material": "amorphous Sb₂₁S₆₁Te₁₈", "nominal_atomic_percent": {"S": 61.0, "Sb": 21.0, "Te": 18.0}, "how_its_cells_were_made": "A learned potential (a NEP) cooled 6 melts of about 100 atoms (starting temperature 1200 K) at 0.7 K/ps, under 0.3 GPa, and another, PET-MAD, annealed them. VASP, in r²SCAN+rVV10 without spin, then relaxed each glass's atoms and volume at 0 K. The melts were cooled under a load, which was chosen to bring six trial glasses near their measured densities. So fast a quench leaves more disorder than a real glass has, and the composition may really crystallise or unmix.", "cell": "Number 5 of 6. One cell's values scatter about the glass's.", "atoms_in_the_cell": {"S": 60, "Sb": 20, "Te": 18}, "structure": {"method": "A learned potential's quench, last relaxed in r²SCAN+rVV10 by our DFT code.", "cubic_cell_side_angstrom": 14.034, "positions_angstrom": {"S": [[13.4, 0.41, 0.87], [5.28, 4.78, 6.76], [12.65, 0.33, 4.55], [4.66, 13.77, 9.0], [11.22, 4.76, 0.03], [0.32, 3.11, 12.64], [2.79, 6.17, 1.32], [6.39, 6.2, 3.59], [13.64, 8.64, 11.39], [9.91, 1.17, 0.65], [4.4, 9.35, 3.14], [13.18, 1.0, 7.64], [11.76, 12.81, 12.3], [13.77, 4.1, 8.65], [9.99, 0.77, 9.64], [2.97, 10.17, 10.47], [12.94, 6.99, 2.54], [8.55, 3.93, 5.43], [4.23, 2.87, 13.29], [1.56, 11.68, 1.94], [8.89, 6.92, 11.7], [2.56, 6.27, 3.38], [1.69, 12.45, 8.32], [2.22, 1.0, 3.13], [6.63, 9.07, 5.88], [9.58, 12.63, 3.31], [2.93, 13.28, 12.24], [10.91, 10.78, 9.94], [9.2, 1.15, 11.48], [10.77, 2.02, 2.27], [9.01, 10.18, 12.7], [6.82, 1.87, 1.72], [6.74, 5.19, 0.16], [11.08, 5.92, 7.64], [6.5, 6.71, 9.35], [2.55, 9.51, 6.52], [9.21, 9.28, 7.58], [9.09, 7.5, 1.52], [3.62, 11.16, 6.02], [13.97, 7.51, 5.8], [0.72, 3.01, 5.36], [1.45, 7.31, 8.87], [6.61, 12.75, 6.08], [4.96, 7.85, 8.59], [3.66, 3.54, 9.83], [6.1, 11.24, 1.05], [12.69, 6.85, 11.13], [10.9, 9.13, 8.74], [10.24, 7.26, 4.66], [5.92, 0.94, 3.33], [11.26, 4.06, 11.1], [0.36, 3.63, 2.02], [11.8, 10.5, 5.15], [6.22, 11.94, 11.62], [8.44, 3.93, 9.14], [5.64, 8.52, 12.34], [0.76, 11.42, 3.86], [3.76, 1.54, 6.56], [9.59, 11.04, 1.97], [3.24, 5.13, 6.67]], "Sb": [[8.87, 3.79, 11.52], [8.94, 6.28, 6.48], [8.23, 12.01, 0.13], [4.25, 10.67, 12.5], [3.14, 3.33, 4.94], [6.61, 7.41, 1.42], [10.95, 3.66, 8.7], [10.14, 8.09, 13.46], [0.84, 0.6, 5.69], [1.46, 1.91, 0.64], [3.32, 7.74, 10.45], [12.3, 5.93, 4.74], [7.44, 8.65, 10.67], [4.67, 7.54, 4.81], [5.23, 3.74, 1.38], [5.29, 2.64, 8.14], [12.35, 12.2, 3.41], [13.77, 4.99, 0.09], [0.75, 8.21, 3.64], [0.74, 5.53, 10.36]], "Te": [[10.59, 2.74, 5.71], [0.31, 10.69, 7.32], [10.03, 0.02, 6.3], [13.99, 8.83, 13.78], [10.21, 4.43, 2.16], [11.8, 1.0, 12.97], [12.12, 12.47, 8.57], [4.07, 13.6, 2.53], [5.72, 10.94, 7.26], [0.32, 12.72, 10.31], [5.08, 4.46, 11.57], [9.45, 11.0, 5.53], [6.71, 10.19, 3.28], [8.0, 14.01, 8.13], [0.16, 1.7, 9.7], [4.94, 14.03, 11.28], [13.92, 11.96, 0.17], [2.64, 8.38, 0.32]]}}, "density": {"method": "The volume that VASP's r²SCAN+rVV10 gave after the learned potential's quench.", "known_error": "It was about 4% under the measured density in 32 chalcogenide glasses and films.", "g_per_cm3": 4.0}, "thermal_conductivity": {"method": "Calculated by the harmonic theory of Allen and Feldman, in r²SCAN+rVV10 without spin, by our plane-wave PAW DFT code. That relaxed the cell's atoms again at its volume, to 0.003 eV/Å, and found its force constants by perturbation theory, at 300 eV and Γ. They were interpolated to 4×4×4 wavevectors. The long-ranged forces of the Born charges are left out in this cell, where the filled and empty levels at that k-point, which may be a defect's, lie within 0.5 eV, and the levels there are smeared by 0.05 eV. A mode's diffusivity sums its couplings to the others by the heat flux, and we gave that sum's delta function a Gaussian's standard deviation of 0.46 meV, which is four spacings of the lower half of the modes. The modes have Bose–Einstein statistics, and the structure is frozen at every temperature. Anharmonicity, the long free paths of sound waves, any electrons' heat and a film's interfaces are left out.", "known_error": "It usually reads low, and it failed its check on changes. For about 35 chalcogenide glasses and films at room temperature, it gave a median of about 0.75 of the measured value, and 0.6 to 1.15 for eight in ten. Most bulk selenides read about 0.7, as did Ge₂Sb₂Te₅, the best-measured film, while one laboratory's films and two Te-rich glasses mostly read high. It followed the changes among bulk Ge–Ga–Se glasses, but among like tellurides it did worse than assuming none. Other temperatures are unchecked, and many such glasses soften or crystallise below 600 K.", "at_300_k_w_per_m_k": 0.174, "along_x_y_and_z_at_300_k_w_per_m_k": [0.158, 0.183, 0.182], "by_temperature_w_per_m_k": {"100 K": 0.152, "150 K": 0.164, "200 K": 0.169, "250 K": 0.172, "300 K": 0.174, "400 K": 0.176, "500 K": 0.177, "600 K": 0.177}}, "run_times": ["r²SCAN+rVV10 relaxation, perturbation theory and Allen–Feldman sums in our DFT code (98 atoms): 528 s on 16 vCPUs (AMD EPYC)."]}